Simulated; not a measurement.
{"formula": "Li3BO3", "space_group": "P2_1/c", "property": "point defect", "of": {"defect": "C on O's site", "site": ["O", "4e", 0.1363, 0.1736, 0.7215]}, "method": {"name": "r²SCAN supercell at one k-point, searched from several starting structures in PBEsol, corrected for its size, and set against HSE06's band edges", "program": "VASP 6.6.1, with our DFT code for the band edges and the permittivity, and pydefect 0.10.1 for the correction", "known_error": "Twenty-four acceptors' levels were 0.26 eV from measured ones on average, and mostly too deep; formation energies were 0.5 eV off for Schottky and Frenkel pairs, nearly all in halides, and a like calculation of neutral oxygen vacancies was 0.8 eV off."}, "notes": ["Each charge's spin was chosen at a k-point that splits degenerate levels, and in PBEsol unless another came close there, so a higher one may be the true one. Only the nearest neighbours are listed, so longer bonds may be left out.", "The remaining notes are on the crystal's structure and ground state.", "The gap in r²SCAN is typically 20 to 30% too narrow, by our tests."], "caution": "Some of these results are doubtful; see the notes after them.", "structure": {"cell": {"a": 3.24, "b": 9.143, "c": 8.272, "beta": 101}, "sites": [["Li", "4e", 0.0087, 0.2324, 0.4826], ["Li", "4e", 0.2239, 0.0231, 0.8879], ["Li", "4e", 0.4076, 0.5729, 0.8671], ["B", "4e", 0.302, 0.1861, 0.2458], ["O", "4e", 0.1363, 0.1736, 0.7215], ["O", "4e", 0.2725, 0.0935, 0.1118], ["O", "4e", 0.4728, 0.1375, 0.4015]], "relaxed_in": "r²SCAN", "starting_structure": "a measured one from the Crystallography Open Database"}, "values": {"stable_charges": null, "transition_levels": null, "formation_energy_with_fermi_level_at_valence_band_top_eV": null, "formation_energy_with_fermi_level_in_mid_gap_eV": null}, "ground_state": {"method": "r²SCAN", "program": "our DFT code", "energy_above_hull_meV_per_atom": 0, "magnetic_order": "none"}, "notes_on_the_results": {"notes": ["Charges from +2 to −2 were calculated, in a supercell of 112 atoms whose images lie 9.5 Å apart. There, at one mean-value k-point, away from Γ, VASP relaxed 19 defect structures with PBEsol, and then, with r²SCAN, the best at each charge that the defect held. A relaxation stops, often at its first step in the second functional, once it is predicted to gain under 4 meV more in the first or 8 meV in the second, and that gain is counted. One that runs out of steps may have up to 50 meV left. The size correction (after Kumagai and Oba) uses a static permittivity of 5.3 to 8.5 by axis. Of three sites it is on the one that is lowest at a charge of −2, by 0.51 and 0.81 eV in PBEsol. Its other charges were started only there, and on another site its levels may differ.", "The band edges are HSE06's, by our DFT code, 7.3 eV apart. Aligned by the mean electrostatic potential, HSE06's valence-band top lies 0.88 eV below r²SCAN's, and its conduction-band bottom 0.26 eV above r²SCAN's, whose gap is 6.13 eV with the supercell's settings. Unless it is said below, a deep level stays put while those edges move, so its depth changes by that edge's shift.", "The defect's levels aren't settled, since at a charge of +2 a run didn't finish or didn't settle.", "The study goes on without counting those runs of the defect, so none of the numbers below is settled. As the Fermi level rises through the gap, the defect's charge goes from +2 to +1, then 0, then −1, then −2. (+2/+1) lies 0.80 eV above the valence-band top and 6.47 eV below the conduction-band bottom. (+1/0) lies 1.90 eV above the valence-band top and 5.37 eV below the conduction-band bottom. (0/−1) lies 3.90 eV above the valence-band top and 3.37 eV below the conduction-band bottom. (−1/−2) lies 5.63 eV above the valence-band top and 1.64 eV below the conduction-band bottom.", "At a charge of −2, it has 2 B at 1.51 to 1.71 Å and 5 Li at 1.98 to 2.26 Å, where O had 1 B at 1.39 Å and 4 Li at 1.93 to 2.01 Å, and lies 0.7 Å off the site. At a charge of −1, with one unpaired electron and 61% of the atoms' spin on one C, it has 2 B at 1.52 to 1.76 Å and 4 Li at 2.03 to 2.18 Å, where O had 1 B at 1.39 Å and 4 Li at 1.93 to 2.01 Å (of which 1 Li is now 2.51 Å away), and lies 0.7 Å off the site. At a charge of 0, with two unpaired electrons and 68% of the atoms' spin on one C, it has 1 B at 1.55 Å and 5 Li at 2.06 to 2.30 Å, where O had 1 B at 1.39 Å and 5 Li at 1.93 to 2.43 Å. At a charge of +1, with one unpaired electron and 63% of the atoms' spin on one C, it has 1 B at 1.48 Å, 1 O at 1.63 Å and 1 Li at 2.05 Å, where O had 1 B at 1.39 Å and 4 Li at 1.93 to 2.01 Å (of which 3 Li are now 2.29 to 2.60 Å away), and lies 0.4 Å off the site. At a charge of +2, it has 1 O at 1.38 Å, 1 B at 1.50 Å and 1 Li at 2.06 Å, where O had 1 B at 1.39 Å and 4 Li at 1.93 to 2.01 Å (of which 3 Li are now 2.46 to 2.95 Å away), and lies 0.7 Å off the site, and one Li atom has moved 0.8 Å off its site.", "Formation energy, not settled: 3.92 eV with the Fermi level in mid-gap (1.22 eV at the valence-band top and −1.09 eV at the conduction-band bottom), under the conditions of growth that favour the defect most, with chemical potentials, counted from the elements at 0 K, of 0.00 eV for C and −4.83 eV for O, in equilibrium with elemental C, solid Li₂O from the Materials Project and solid LiBC from the Materials Project. Where the energy is below zero, the defect would form until it had moved the Fermi level.", "At a charge of −1 the defect can capture a hole from the valence-band top, which frees 3.90 eV. Its luminescence isn't settled, since its levels aren't, so these numbers are only for information. The atoms then move, by 3.5 amu^½ Å in mass-weighted distance, and give 2.07 eV to phonons, so the emission peaks at 1.83 eV. Of that relaxation, 0.47 eV is the correction for the cell's size, mostly for the ions' polarisation beyond it. The motion and its forces are only those within the cell. By the forces that set off that motion, the phonons' mean energy is 70 meV, and so the Huang–Rhys factor is 29. That makes the band 0.90 eV wide at half its height in the cold, and 0.96 eV at 300 K. The two states' parabolas cross 0.41 eV up, which is the classical barrier to capture without light. Any error in HSE06's gap passes into these energies.", "At a charge of +2 at least one starting structure didn't settle, or rearranged the whole cell, and is left out."]}, "run_times": {"this_property": ["Our DFT code, r²SCAN single point (28 atoms, 48 k-points): 10 s on 4 vCPUs (AMD EPYC).", "Our DFT code, HSE06 single point (28 atoms, 20 k-points): 38 s on 16 vCPUs (AMD EPYC).", "Our DFT code, r²SCAN single point with band energies (28 atoms, 108 k-points, bands at 4 k-points): 7 s on 16 vCPUs (AMD EPYC).", "Our DFT code, r²SCAN DFPT Γ-point phonons, permittivity and Born charges with their ground state (28 atoms, 48 k-points, further k-points of its own for the field's response): 37 s on 16 vCPUs (AMD EPYC).", "pydefect, finite-size charge corrections, 18 runs: 2 to 3 s each on 4 vCPUs, summing to 38 s.", "Its runs, timed or not, include those on the perfect crystal, and any on an element, but not those behind its hull of competing phases."]}}